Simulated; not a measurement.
{"formula": "Mg2ZrPd3", "space_group": "P4/mmm", "property": "magnetic moments under pressure", "method": {"name": "r²SCAN, from cells of slightly less and more volume with the shape and atoms relaxed, at 0 K", "program": "dft", "known_error": "In our tests of r²SCAN on three strongly magnetic metals, the net moment's fall with pressure was within 12% of the measured one in two of them, but three times too small in YFe₂, and in 29 crystals whose d ln m/d ln V was 1 or more, another meta-GGA found no magnetic order in half, and typically differed by a factor of two in the rest."}, "caution": "Some of these results are doubtful; see the notes after them.", "values": {"log_moment_slope_with_log_volume": null, "hydrostatic_bulk_modulus_GPa": 110}, "structure": {"cell": {"a": 3.077, "c": 10.496}, "sites": [["Mg", "2g", 0, 0, 0.3422], ["Zr", "1a", 0, 0, 0], ["Pd", "1d", 0.5, 0.5, 0.5], ["Pd", "2h", 0.5, 0.5, 0.1823]], "relaxed_in": "r²SCAN", "starting_structure": "a calculated one from the Alexandria database"}, "ground_state": {"method": "r²SCAN", "program": "dft", "energy_above_hull_meV_per_atom": 21, "magnetic_order": "antiferromagnetic", "kind_of_order_is_decided_in_this_method": false}, "notes_on_the_results": {"notes": ["With 2% less and more volume (steps of 0.02 in ln V), and the shape and atoms relaxed, in the same magnetic order, the pressure changes by +2.31 and −2.09 GPa, which is a bulk modulus of 110 GPa. Each 1% of volume changes a by 0.39% and c by 0.21%.", "The integral of the spin density's size, which is 0.07 μB per atom, changes by −6.25% when squeezed and by +3.30% when stretched. Those make no single slope, as where the spin state changes. The squeezed side alone gives a d ln m/d ln V of 3.12 and the stretched side 1.65, and neither counts as a result.", "The remaining notes are on the crystal's structure and ground state.", "The magnetic order is undecided, since the lowest states are too close to rank with confidence. DFT often gives a metal weak moments that the real one lacks, so this one's may not be real."]}, "run_times": {"this_property": ["r²SCAN relaxation in a fixed cell, 7 runs (12 atoms, 512 k-points, spin-polarised): from 14 s (1 step) to 93 s (4 steps) on 16 vCPUs, summing to 4.7 min."]}}